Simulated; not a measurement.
{"formula": "Zn2GeO4", "space_group": "R-3", "property": "relaxed structure and ground state", "method": {"name": "revPBE+D3", "program": "dft", "in_general": "The crystal is relaxed with density functional theory in a plane-wave PAW code, using revPBE+D3, with spin. That is revPBE, a GGA functional, with the D3(BJ) correction for dispersion forces. DFT starts from a learned potential's guess (PET-MAD or PET-OMat) where that lies near the starting structure, and from the starting structure too where the guess goes far. A few collinear magnetic orders are tried wherever a moment survives, and the relaxation keeps the starting symmetry unless such an order lowers it. All this is at 0 K, for perfectly ordered crystals, without zero-point energy, spin–orbit coupling or a Hubbard U."}, "structure": {"cell": {"a": 14.37, "c": 9.617}, "sites": [["Zn", "18f", 0.0232, 0.2125, 0.0842], ["Zn", "18f", 0.0266, 0.2168, 0.4176], ["Ge", "18f", 0.0211, 0.2151, 0.7497], ["O", "18f", 0.003, 0.3284, 0.748], ["O", "18f", 0.0854, 0.209, 0.9038], ["O", "18f", 0.0895, 0.2113, 0.5975], ["O", "18f", 0.1026, 0.2148, 0.2502]], "relaxed_in": "revPBE+D3", "starting_structure": "a measured one from the Crystallography Open Database", "before_relaxation": {"space_group": "R-3", "cell": {"a": 14.27, "c": 9.581}, "sites": [["Zn", "18f", 0.021, 0.215, 0.083], ["Zn", "18f", 0.021, 0.215, 0.417], ["Ge", "18f", 0.021, 0.215, 0.75], ["O", "18f", 0.001, 0.329, 0.75], ["O", "18f", 0.091, 0.221, 0.904], ["O", "18f", 0.091, 0.222, 0.597], ["O", "18f", 0.109, 0.223, 0.25]]}}, "values": {"volume_Å3_per_atom": 13.65, "density_g_per_cm3": 4.65, "formation_energy_eV_per_atom": -1.451, "band_gap_eV": 2.15, "least_direct_gap_eV": 2.15, "magnetic_order": "none"}, "measured": ["Measured at an unlisted temperature: a = 14.270 Å and c = 9.581 Å (Soviet Physics Crystallography 15, 387, 1970; COD 9014631). The relaxed volume is 1.8% larger. In the measured cell, the relaxed fractional coordinates put every atom within 0.15 Å of its measured place."], "notes_on_the_results": {"notes": ["Relaxed Zn₂GeO₄: space group R-3, 42 atoms in the primitive cell, 13.65 Å³ per atom, 4.65 g/cm³", "Neighbours: Zn1 and Zn2 have 4 O at 1.95 to 2.00 Å [ZnO₄ tetrahedron, angles 101 to 117°]. Ge has 4 O (2 at 1.77 and 2 at 1.78 Å) [GeO₄ tetrahedron, angles 104 to 112°]. O1, O2, O3 and O4 have 1 Ge at 1.77 to 1.78 Å and 2 Zn at 1.95 to 2.00 Å. The shortest Zn–Ge distance is 3.19 Å and Zn–Zn 3.21 Å.", "DFT ends in this structure both from the starting structure and from a learned potential's guess.", "Formation energy: −1.451 eV per atom, from hcp Zn (space group P6_3/mmc), Ge (space group Fd-3m) and O₂ molecules.", "Magnetism: no moments survive from a start with parallel spins.", "Band gap (revPBE+D3): 2.15 eV, direct, at Γ."]}, "run_times": {"this_calculation": ["The learned potential PET-MAD, first guess at the structure, which DFT may not use (42 atoms): 16 s on 4 vCPUs (AMD EPYC).", "revPBE+D3 single point, 3 runs (42 atoms): from 7 s to 18 s (both of those: 3×3×3 k-mesh, spin-polarised) on 16 vCPUs, summing to 34 s.", "revPBE+D3 relaxation, 2 runs (42 atoms, 3×3×3 k-mesh): 7 s (6 steps) and 13 s (5 steps) on 16 vCPUs.", "revPBE+D3 single point with band energies (42 atoms, 3×3×3 k-mesh, bands at 47 k-points): 58 s on 16 vCPUs (Intel Xeon).", "revPBE+D3 single point with band energies (42 atoms, 3×3×3 k-mesh, bands at 3 k-points): 11 s on 4 vCPUs (AMD EPYC).", "s-dftd3, D3 dispersion energies at several volumes (42 atoms): 2 s on 4 vCPUs (Intel Xeon).", "Together these used 32 vCPU-minutes."]}}